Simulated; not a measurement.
{"step": "MoF5* + AlH2* → MoF4* + AlH2F*", "face": "Mo(110)", "about": "Part of a network of reactions for the thermal atomic layer deposition of Mo on itself. The slab was cut from the crystal at rev-vdW-DF2's lattice (a = 3.149 Å), and is 6.7 Å thick, with its lowest 50% of atoms held. In rev-vdW-DF2's tests of this slab with Cl, CO and an adatom, a finer k-mesh than the energies' moved an energy of adsorption by up to 0.03 eV (1.5%), a wider cell (where the site was the same) by 0.02 eV (0.8%), and more held layers by 0.02 eV (0.9%), where the percentages are of those energies' mean size. ", "method": "Plane-wave PAW DFT in our DFT code. rev-vdW-DF2 made the structures and vibrations, from starts that learned potentials proposed, and r²SCAN+rVV10, optB88-vdW and RPBE are single points on those structures. optB88-vdW is close kin to rev-vdW-DF2, so their agreement shows little, and RPBE has no dispersion, so it binds large fragments too weakly. A star marks what is adsorbed. Each fragment is alone in its cell on a clean face, where a film that grows is crowded and rough. Energies are electronic, with no zero-point energy unless they say so. The slab is Mo64, with its lowest 32 atoms held, in a cell of 1.12 nm² by 25 Å, with a dipole correction. Its k-mesh is 2×2 shifted for structures and 3×3 for energies, which are extrapolated from a Gaussian smearing of 0.2 eV. Each energy had a search for lower electronic states. rev-vdW-DF2's also tested for a magnet, and the other methods have spin only where it found one. Wavenumbers are with the slab held still, so by the reduced mass the stretch of a bond to one of its atoms is too low, by up to about half where that atom is much the lighter. Reactants and products are each at their lowest found, and apart, from runs that aren't among those timed here. For a metal complex that any cycle doses, a whole silane, H2, O2, O3 and N2O, that is only among the forms in which it lands from the gas. Atoms count as bonded within 1.22 times the sum of their covalent radii plus 0.1 Å, and hollows of different stacking aren't told apart.", "search": "The learned potential PET-MAD began 36 scans and 80 guesses with the bonds half made, and refined the lowest, which it also tried at 24 other places. Another learned potential climbed from 32 copies of the lowest tops. DFT tried 2 of the lowest paths, and a lower one may exist. Moves between sites and conformers are taken to be faster than the step. One calculator jumped between all these structures, which is the likely cause of any warning on its trajectory's energy.", "known_errors": ["Against 15 barriers of small molecules on Ru, Rh, Ir and NiAl, derived from measurements (three are those of functionals that match molecular beams, one of them RPBE), the mean absolute error was 0.41 eV (46% of the mean size) in rev-vdW-DF2, 0.50 (55%) in r²SCAN+rVV10, 0.35 (39%) in optB88-vdW and 0.16 (18%) in RPBE. On average rev-vdW-DF2 put the 7 from the gas 0.56 eV (77%) too low, the 5 splittings on the surface 0.29 eV (31%) too low and the 3 recombinations 0.28 eV (22%) too high. In rev-vdW-DF2, 29 differences between them of over 0.2 eV (0.87 on average) were 58% off, and 86% had the right sign. So rev-vdW-DF2 missed our pass mark (0.2 eV and 25%, with differences under 50% off and 85% right in sign). RPBE met it. Trends between faces are barely tested. No measured case had a halogen, a precursor or a large ligand, or was on Mo or a silicide.", "In all 26 whole reactions that were checked against tabulated enthalpies (of metal halides, carbonyls and RuO₄), all four methods put the way from the gaseous precursor to the film too far uphill, by a mean 1.6 to 1.9 eV a molecule (47% to 57% of the mean size). Their spread doesn't show this error, and how it's shared among the steps is unknown.", "A random 162 steps were searched again on PET-MAD alone, about three times as hard and from another seed. In rev-vdW-DF2 its top was over 0.1 eV lower (about 14% of a typical barrier) in 24, and that much higher in 11. Only 10 of the lower ones were converged saddles that lead to the products, and those were at most 0.5 eV lower.", "As a test of the program alone, VASP made r²SCAN+rVV10 single points on the same structures for 1099 steps of smaller fragments without spin. Its barriers differed from our DFT code's by a mean 0.004 eV (0.6% of their mean size), and by at most 0.03."], "outcome": "The top is a saddle that was converged on DFT's forces, with a negative curvature along its mode. DFT relaxations from its two sides gave the structures before and after it. Those could stop at 0.05 eV/Å, so either may be a shelf and no true minimum.", "top_above_the_reactants_eV": {"rev-vdW-DF2": 0.35, "r²SCAN+rVV10": 0.38, "optB88-vdW": 0.25, "RPBE": 0.74, "range": "0.49 eV, 114% of their mean size (0.13 eV without RPBE)"}, "reaction_energy_eV": {"rev-vdW-DF2": -1.44, "r²SCAN+rVV10": -1.39, "optB88-vdW": -1.42, "RPBE": -1.41, "range": "0.05 eV, 4% of their mean size (0.05 eV without RPBE)", "signs": "agree"}, "rates": {"about": "By transition-state theory, at kT/h over the highest in free energy of the top and the two sides, with no tunnelling, diffusion or count of equivalent paths. Where two fragments meet, a constant is per site, and is to be multiplied by both coverages. The adsorbate's atoms vibrate harmonically on a rigid slab, with imaginary modes and those under 50 cm⁻¹ raised to that, which understates the entropy of what is loosely bound.", "°C": [200, 300, 400], "forward": {"rev-vdW-DF2_zero_point_change_to_the_top_eV": 0.0, "rev-vdW-DF2_prefactor_over_the_top_at_300_°C_per_s": "2.9e+11", "log10_rate_constant_per_s": {"rev-vdW-DF2": [7.7, 8.3, 8.8], "r²SCAN+rVV10": [7.4, 8.1, 8.6], "optB88-vdW": [8.7, 9.2, 9.5], "RPBE": [3.6, 4.9, 5.9], "range": [5.1, 4.3, 3.6], "range_without_RPBE": [1.3, 1.1, 0.9]}}, "backward": {"rev-vdW-DF2_zero_point_change_to_the_top_eV": -0.01, "rev-vdW-DF2_prefactor_over_the_top_at_300_°C_per_s": "4.7e+11", "log10_rate_constant_per_s": {"rev-vdW-DF2": [-7.3, -4.0, -1.7], "r²SCAN+rVV10": [-7.0, -3.8, -1.5], "optB88-vdW": [-6.1, -3.0, -0.8], "RPBE": [-11.1, -7.1, -4.3], "range": [5.0, 4.1, 3.5], "range_without_RPBE": [1.2, 1.0, 0.9]}}}, "in_rev-vdW-DF2": {"apart": {"MoF5*": "Mo to 4 Mo; F to 1 Mo (×4)", "AlH2*": "Al to 4 Mo; H to 1 Mo", "AlH2F*": "Al to 3 Mo; H to 1 Mo (×2)", "MoF4*": "Mo to 4 Mo; F to 1 Mo (×4)"}, "along_the_path": {"before": {"eV_against_the_top_on_the_structures_mesh": -0.08, "parting_Mo1–F5_Å": 2.04, "forming_F5–Al7_Å": 3.94, "bonded": "Mo to 4 Mo; F to 1 Mo (×5); Al to 3 Mo; H to 1 Mo"}, "top": {"eV_against_the_top_on_the_structures_mesh": 0.0, "parting_Mo1–F5_Å": 2.05, "forming_F5–Al7_Å": 2.91, "bonded": "Mo to 4 Mo; F to 1 Mo (×5); Al to 3 Mo; H to 1 Mo"}, "after": {"eV_against_the_top_on_the_structures_mesh": -0.57, "parting_Mo1–F5_Å": 3.35, "forming_F5–Al7_Å": 1.78, "bonded": "Mo to 4 Mo; F to 1 Mo (×4); Al to 3 Mo; H to 1 Mo"}}, "at_the_top": {"bonds_to_the_slab_Å": {"Mo1–Mo(s)": [2.31, 3.2, 3.24, 3.25], "F2–Mo(s)": [2.23], "F3–Mo(s)": [2.23], "F4–Mo(s)": [2.15], "F5–Mo(s)": [2.18], "F6–Mo(s)": [2.1], "Al7–Mo(s)": [2.61, 2.65, 3.22], "H9–Mo(s)": [1.83]}, "own_bonds_Å": {"Mo1–F2": 2.11, "Mo1–F3": 2.11, "Mo1–F4": 2.04, "Mo1–F5": 2.05, "Mo1–F6": 2.12, "Al7–H8": 1.58, "Al7–H9": 1.8}, "bader_charge_e": -1.69, "bader_charges_e": {"Mo1": 1.55, "F2": -0.69, "F3": -0.69, "F4": -0.67, "F5": -0.69, "F6": -0.68, "Al7": 1.45, "H8": -0.68, "H9": -0.6}, "work_function_eV": {"clean": 4.84, "with_it": 5.05}, "d_band_centre_of_the_bonded_atoms_when_clean_eV": -0.21, "largest_move_of_a_slab_atom_Å": 0.2, "wavenumbers_cm-1": "34i 72 86 117 142 155 180 230 237 238 279 288 292 316 324 339 363 368 381 398 408 434 436 448 999 1480 1887", "structure_Å": "Mo1 0.00 0.00 2.05; F2 -0.04 2.11 2.15; F3 2.02 0.60 2.15; F4 -1.96 0.56 2.21; F5 1.14 -1.69 2.23; F6 -1.24 -1.71 2.16; Al7 0.79 -4.58 2.22; H8 0.93 -4.56 3.80; H9 -0.97 -4.46 1.82; Mo(s) -1.51 -2.11 0.11; Mo(s) -2.50 0.54 0.13; Mo(s) 1.36 -2.22 0.12; Mo(s) 0.34 0.43 -0.18; Mo(s) -0.55 3.01 0.18; Mo(s) 3.05 0.44 0.17; Mo(s) -0.63 -4.68 0.03; Mo(s) 2.22 -4.73 0.00"}}, "run_times": ["a search for a fragment's poses with the learned potential PET-MAD (70 atoms): 391 s on 16 vCPUs (AMD EPYC).", "a search for a step's saddles with the learned potential PET-MAD (73 atoms): 1,775 s on 16 vCPUs (Intel Xeon).", "rev-vdW-DF2 search for a saddle and its ends in our DFT code, with the learned potential PET-MAD choosing the steps, 2 runs (73 atoms): 709 to 1,433 s each on 16 vCPUs (AMD EPYC, Intel Xeon).", "rev-vdW-DF2 relaxation of a slab in our DFT code (64 atoms): 29 s on 16 vCPUs (AMD EPYC).", "rev-vdW-DF2 single point on a slab in our DFT code, with a search for lower electronic states, 3 runs (64 to 73 atoms): 20 to 380 s each on 16 vCPUs (AMD EPYC).", "r²SCAN+rVV10 single point on a slab in our DFT code, with a search for lower electronic states, 2 runs (64 to 73 atoms): 166 to 168 s each on 16 vCPUs (AMD EPYC).", "optB88-vdW single point on a slab in our DFT code, with a search for lower electronic states, 2 runs (64 to 73 atoms): 41 to 128 s each on 16 vCPUs (AMD EPYC).", "RPBE single point on a slab in our DFT code, with a search for lower electronic states, 2 runs (64 to 73 atoms): 45 to 85 s each on 16 vCPUs (AMD EPYC, Intel Xeon).", "searches for saddles and their ends with a learned potential, and not DFT (73 atoms): 30 s on one shared H100.", "rev-vdW-DF2 force constants of an adsorbate by finite differences in our DFT code, 2 runs (73 atoms): 756 to 772 s each on 16 vCPUs (Intel Xeon)."]}